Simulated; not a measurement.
{"formula": "RaSbO2I", "space_group": "Cmcm", "property": "spin–orbit splittings at the band edges", "method": {"name": "r²SCAN with spin–orbit coupling", "program": "dft", "known_error": "In our tests on 11 semiconductors with no atom heavier than tellurium, r²SCAN's split-off energies were typically 5% under the measured ones (in Carrier and Wei, arXiv:cond-mat/0403409), while its gaps are usually too narrow, and its spin splittings have had only one test against measurement (Sakano et al., arXiv:1205.3005)."}, "notes": ["The bands, and so the gap, were made self-consistent with spin–orbit coupling, with no atom moved.", "The crystal has an inversion, which with time reversal keeps every level twofold, so no band's spins are split.", "Coordinates of k are in the reciprocal axes of the conventional cell.", "The remaining notes are on the crystal's structure and ground state.", "Nearly all the compounds of Ra from which the hull is built are copies of like elements' compounds, so a missing competing phase is likelier than usual.", "The gap in r²SCAN+rVV10 is typically 20 to 30% too narrow, by our tests."], "values": {"r²SCAN_gap_without_the_coupling_eV": 2.83, "r²SCAN_gap_with_the_coupling_eV": 2.81, "valence_top_at": "near k = (0.48, 0, 0)", "conduction_bottom_at": "near k = (0.31, 0, 0)", "valence_spin_splitting_meV": 0, "valence_spin_splitting_coefficient_α_eV_Å": 0, "conduction_spin_splitting_meV": 0, "conduction_spin_splitting_coefficient_α_eV_Å": 0}, "structure": {"cell": {"a": 6.143, "b": 14.817, "c": 5.649}, "sites": [["Ra", "4c", 0, 0.1095, 0.25], ["Sb", "4c", 0, 0.4401, 0.25], ["O", "8e", 0.2916, 0, 0], ["I", "4c", 0, 0.7461, 0.25]], "relaxed_in": "r²SCAN+rVV10", "starting_structure": "a guess, made by putting other elements into another crystal's structure, with its cell estimated from like compounds, by learned potentials and a fit to DFT's volumes"}, "ground_state": {"method": "r²SCAN+rVV10", "program": "dft", "energy_above_hull_meV_per_atom": 0, "magnetic_order": "none"}, "notes_on_the_results": {"notes": ["Without the coupling, neither edge is a threefold level that lies clear of the other bands, so no split-off energy is given."]}, "run_times": {"this_property": ["r²SCAN single point, 2 runs (10 atoms): 16 s (36 k-points) and 45 s (160 k-points) on 4 vCPUs (Intel Xeon).", "r²SCAN single point with band energies, 3 runs (10 atoms, 36 k-points): from 18 s (bands at 17 k-points) to 44 s (bands at 64 k-points) on 4 vCPUs (Intel Xeon), summing to 93 s.", "r²SCAN+SOC single point with band energies (10 atoms, 36 k-points, with a search for the band edges over many further k-points): 4.0 min on 16 vCPUs (Intel Xeon).", "Together these used 74 vCPU-minutes."]}}